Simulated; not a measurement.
{"formula": "NaTlFe2I8", "space_group": "C2/m", "property": "electric field gradients and quadrupole couplings", "method": {"name": "r²SCAN+U+rVV10 (U = 2.5 eV on Fe)", "program": "dft", "known_error": "In our tests on 74 crystals, none a known magnet or with a U, 83 quadrupole couplings lay typically 10% from the measured ones, but small ones can be far off, and in four salts with nearly degenerate d orbitals Fe's Mössbauer splittings were mostly 1.6 to 3 times too large."}, "notes": ["The gradients are for atoms at rest. Vzz is the tensor's principal value of largest size. A coupling is the size of eQVzz/h, for the isotope's tabulated quadrupole moment Q (Stone, IAEA, INDC(NDS)-0833, 2021). A site's number counts its element's sites in the structure's order.", "Spin–orbit coupling is left out, which can move the gradients at and beside Tl and I. In our tests it moved some heavy elements' by next to nothing, and Bi's in Bi₂Se₃ by over half.", "We haven't compared a gradient at Tl with measurement, so the known error doesn't cover it.", "The gradients are those of the magnetic state, whose order, uneven filling of the orbitals or slight distortion can give a site a gradient or an asymmetry that the structure's symmetry forbids. Where it makes a site's atoms differ, the largest is given. An NQR line leaves out the hyperfine field of that order, which would split it.", "The remaining notes are on the crystal's structure and ground state.", "In our tests on five chlorides and bromides, the gap in r²SCAN with a U was up to 1.5 eV too narrow.", "With spin–orbit coupling a gap in r²SCAN+U+rVV10 is usually too narrow, so it needn't be nearer the real one than the gap without.", "r²SCAN+U+rVV10 can choose the wrong magnetic order, or give one to a crystal that really has none."], "caution": "Some of these results are doubtful; see the notes after them.", "structure": {"cell": {"a": 11.914, "b": 8.468, "c": 9.938, "beta": 94.17}, "sites": [["Na", "2a", 0, 0, 0], ["Tl", "2c", 0, 0, 0.5], ["Fe", "4i", 0.3851, 0, 0.2314], ["I", "4i", 0.2625, 0, 0.0117], ["I", "4i", 0.287, 0, 0.4502], ["I", "8j", 0.017, 0.2573, 0.2326]], "relaxed_in": "r²SCAN+U+rVV10 (U = 2.5 eV on Fe)", "starting_structure": "a calculated one from the Alexandria database"}, "values": {"sites": {"Na": {"Vzz_1e21_V_per_m2": -0.145, "asymmetry": 0.83, "isotope": "23Na", "quadrupole_coupling_size_MHz": 0.365, "highest_NQR_line_MHz": 0.202}, "Tl": {"Vzz_1e21_V_per_m2": -6.98, "asymmetry": 0.74}, "Fe": {"Vzz_1e21_V_per_m2": -2.01, "asymmetry": 0.19}, "I1": {"Vzz_1e21_V_per_m2": 31.6, "asymmetry": 0.2, "Vzz_axis": "towards a neighbouring Fe", "isotope": "127I", "quadrupole_coupling_size_MHz": 525, "highest_NQR_line_MHz": 156}, "I2": {"Vzz_1e21_V_per_m2": 32.6, "asymmetry": 0.23, "Vzz_axis": "towards a neighbouring Fe", "isotope": "127I", "quadrupole_coupling_size_MHz": 542, "highest_NQR_line_MHz": 161}, "I3": {"Vzz_1e21_V_per_m2": 32.2, "asymmetry": 0.24, "Vzz_axis": "towards a neighbouring Fe", "isotope": "127I", "quadrupole_coupling_size_MHz": 536, "highest_NQR_line_MHz": 159}}}, "ground_state": {"method": "r²SCAN+U+rVV10", "program": "dft", "energy_above_hull_meV_per_atom": 89, "magnetic_order": "antiferromagnetic"}, "notes_on_the_results": {"notes": ["By Löwdin's projections, I1's p orbital along the axis of Vzz holds 1.68 electrons, and the two across it 1.88 each on average; I2's p orbital along the axis of Vzz holds 1.65 electrons, and the two across it 1.87 each on average; I3's p orbital along the axis of Vzz holds 1.67 electrons, and the two across it 1.87 each on average. These counts move charge from anions to cations, so they compare only between sites with like neighbours, and to about 0.03 electron. In our tests such counts followed large changes of a gradient, but not always those of about 10%.", "Where the asymmetry is near 1, Vzz's sign and axis say little.", "The remaining notes are on the crystal's structure and ground state.", "In its magnetic order, a distortion shifts atoms by up to 0.01 Å, which is averaged out in the structure that is given.", "The ground state's band edges weren't searched for again with spin–orbit coupling, so its gap with that may be too wide."]}, "run_times": {"this_property": ["r²SCAN+U+rVV10 single point with electric field gradients (24 atoms, 48 k-points, spin-polarised): 2.7 min on 16 vCPUs (Intel Xeon).", "r²SCAN+U+rVV10 single point (24 atoms, 48 k-points, spin-polarised): 93 s on 16 vCPUs (AMD EPYC).", "Together these used 67 vCPU-minutes."]}}